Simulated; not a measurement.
{"formula": "Ta2AlC", "space_group": "P6_3/mmc", "property": "the optical frequencies, with the atoms that move in each", "method": {"name": "lattice dynamics at Γ, starting from the crystal as relaxed in SCAN", "program": "VASP 6.6.1", "run_in": "SCAN", "as_run": ["VASP calculated the vibrations at Γ from displacements in SCAN, for the relaxed crystal."], "in_general": "The harmonic frequencies at the zone centre of the primitive cell are calculated in the ground state's own method and magnetic order, for a metal or an insulator. They leave out the longitudinal shift, anharmonicity and the rest of the zone, so they can't show that a crystal is stable. Against 15 or more crystals' measurements, r²SCAN's and HSE06's highest frequency was typically 2 or 3% off, more if soft. Our DFT code gives the force constants, or VASP the forces on displaced atoms, from which our own scripts take them. The scripts impose the crystal's symmetry and the acoustic sum rule, and find the modes."}, "notes": ["VASP calculated the vibrations at Γ from displacements in SCAN, for the relaxed crystal."], "structure": {"cell": {"a": 3.062, "c": 13.857}, "sites": [["Ta", "4f", "1/3", "2/3", 0.5902], ["Al", "2c", "1/3", "2/3", 0.25], ["C", "2a", 0, 0, 0]], "relaxed_in": "SCAN", "starting_structure": "a calculated one from the Materials Project"}, "values": {"lowest_optical_vibration_at_Γ_in_cm⁻¹": 64, "highest_vibration_at_Γ_without_the_longitudinal_shift_in_cm⁻¹": 672}, "notes_on_the_results": {"notes": ["Optical vibrations at Γ in cm⁻¹, each with the element that has the largest share of its kinetic energy: 64 (×2, 97% Ta), 95 (97% Ta), 115 (×2, 89% Ta), 131 (×2, 100% Ta), 172 (94% Ta), 187 (×2, 93% Al), 187 (×2, 89% Al), 199 (100% Ta), 339 (94% Al), 353 (93% Al), 640 (97% C), 641 (97% C), 672 (×2, 97% C), 672 (×2, 97% C).", "Each element's frequency in cm⁻¹, if one of its atoms moved in every primitive cell, all in step, with the other atoms held, as a root mean square over sites and directions: Ta 144, Al 244 and C 652. That leaves out the forces between an atom and its own copies, the nearest 3.1 Å away, so an atom that moved alone could be far faster. The root mean square of all the frequencies at Γ, with the three acoustic ones as zero, is 363 cm⁻¹."]}, "run_times": {"this_calculation": ["VASP, SCAN forces in one displaced cell for Γ phonons, 8 runs (8 atoms, 1,024 k-points): 4.8 to 28 min each on 16 vCPUs (AMD EPYC), summing to 95 min."]}}